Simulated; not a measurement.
{"formula": "BiTi8O7", "space_group": "Cmmm", "property": "electron–phonon coupling and superconductivity", "method": {"name": "An attempt at harmonic phonons and their coupling to the electrons by linear response in r²SCAN, without spin–orbit coupling", "program": "dft", "known_error": "In our tests, several metals that have been made had an imaginary phonon in PBEsol, and of the 48 that didn't, three had one in r²SCAN."}, "notes": ["The run wasn't on the structure given, but on the one to which it relaxes again in r²SCAN without moments.", "The remaining notes are on the crystal's structure and ground state.", "Without a U, r²SCAN can turn an insulating oxide or halide with moments into a metal."], "caution": "The crystal's structure or ground state is in some doubt; see the notes after the results.", "structure": {"cell": {"a": 7.791, "b": 16.871, "c": 3.021}, "sites": [["Bi", "2a", 0, 0, 0], ["Ti", "4h", 0.328, 0, 0.5], ["Ti", "4j", 0, 0.2957, 0.5], ["Ti", "8p", 0.184, 0.1713, 0], ["O", "2b", 0.5, 0, 0], ["O", "4j", 0, 0.1778, 0.5], ["O", "8q", 0.1777, 0.3795, 0.5]], "relaxed_in": "r²SCAN", "starting_structure": "a calculated one from the Materials Project"}, "values": {"electron_phonon_coupling_lambda": null, "superconducting_temperature_K": null}, "ground_state": {"method": "r²SCAN", "program": "dft", "energy_above_hull_meV_per_atom": 28, "magnetic_order": "ferromagnetic", "kind_of_order_is_decided_in_this_method": false}, "notes_on_the_results": {"notes": ["No value is given. The ground state has moments, which a run in PBEsol didn't keep, and this calculation is of the crystal without them.", "In r²SCAN it has an imaginary harmonic phonon, of 7.0i meV at q = (0.33, 1, 0.25) in the reciprocal axes of the cell that is given. The crystal may distort, or be held by its atoms' own motion, or the functional may be wrong. In that phonon, Ti has 84% of the atoms' mean square displacement and O 13%. That displacement is 51% along c and 47% along a. Of the mean square motion between Ti and its nearest neighbours (O), 6% is along the bonds and the rest across them.", "The remaining notes are on the crystal's structure and ground state.", "The magnetic order is undecided, since the lowest states are too close to rank with confidence. DFT often gives a metal weak moments that the real one lacks, so this one's may not be real."]}, "run_times": {"this_property": ["r²SCAN single point (16 atoms, 48 k-points): 10 s on 4 vCPUs (Intel Xeon).", "r²SCAN single point (16 atoms, 432 k-points): 17 s on 16 vCPUs (Intel Xeon).", "r²SCAN relaxation (16 atoms, 180 k-points, 8 steps): 10 s on 16 vCPUs (AMD EPYC).", "r²SCAN DFPT electron–phonon coupling with its ground state, Boltzmann resistivity and Eliashberg equations, stopped early after an imaginary phonon (16 atoms, 324 k-points, 12-point q-mesh): 13 min on 60 vCPUs (Intel Xeon).", "Together these used 13 vCPU-hours."]}}